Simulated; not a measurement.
{"formula": "Li2CeBiS4", "space_group": "P2/m", "property": "refractive index and optical absorption", "method": {"name": "r²SCAN by independent particles, moved to HSE06's gap, without excitons, local fields, phonons or spin–orbit coupling", "program": "dft", "known_error": "We have no test on magnets, and in our tests on 54 other crystals with direct gaps over 1.2 eV, it missed the refractive index measured below the gap by 3% on average."}, "notes": ["Spin–orbit coupling, which is left out, splits a partly filled f shell, and may change the gap and this spectrum markedly.", "The onsets share the error of HSE06's gap. We have no test on such magnets, and in our tests on 44 magnetic insulators of 3d metals HSE06 missed the measured gap by 0.7 eV on average.", "Coordinates of k are in the reciprocal axes of the conventional cell.", "The remaining notes are on the crystal's structure and ground state.", "r²SCAN leaves the 4f electron of trivalent Ce at the Fermi level, which can make an insulator a metal. A partly filled 4f shell has several states in r²SCAN, and a calculation can end in one that is up to 0.1 eV per atom above the lowest.", "Beside the open 4f shell of trivalent Ce, Eu or Yb, the gap in r²SCAN usually opens at the 4f levels, and was 4 to 8 times too narrow in our tests on five oxides.", "r²SCAN can choose the wrong magnetic order, or give one to a crystal that really has none."], "caution": "Some of these results are doubtful; see the notes after them.", "structure": {"cell": {"a": 6.68, "b": 4.036, "c": 6.985, "beta": 110.4}, "sites": [["Li", "1a", 0, 0, 0], ["Li", "1f", 0, 0.5, 0.5], ["Ce", "1e", 0.5, 0.5, 0], ["Bi", "1g", 0.5, 0, 0.5], ["S", "2m", 0.2422, 0, 0.7446], ["S", "2n", 0.2401, 0.5, 0.2491]], "relaxed_in": "r²SCAN", "starting_structure": "a calculated one from the Alexandria database"}, "values": {"refractive_index_at_long_wavelengths": 2.41, "electronic_permittivity": 5.81, "refractive_index_at_589_nm": 2.51, "refractive_index_at_589_nm_by_polarisation": {"nearly perpendicular to the bc plane": 2.43, "at 3° from c": 2.53, "along b": 2.57}, "birefringence_at_long_wavelengths": 0.11, "birefringence_at_589_nm": 0.133, "abbe_number": null, "onset_of_direct_absorption_at_1_per_μm_eV": 2.9, "onset_above_band_gap_eV": 0.46, "onset_of_direct_absorption_at_10_per_μm_eV": 4.88, "direct_absorption_at_589_nm_per_μm": 0, "efficiency_of_an_ideal_solar_cell_0.5_μm_thick_by_direct_absorption_percent": 3.7}, "ground_state": {"method": "r²SCAN", "program": "dft", "energy_above_hull_meV_per_atom": 19, "magnetic_order": "ferromagnetic", "kind_of_order_is_decided_in_this_method": false}, "notes_on_the_results": {"notes": ["Every transition is moved up by 2.00 eV, which makes the least direct gap 2.84 eV, as in HSE06. The band gap in HSE06 is 2.44 eV, and without a phonon or the flip of a spin nothing is absorbed between the two. The spectrum's run in the DFT code moved the transitions up by 1.97 eV, and our own script moved them from there to HSE06's direct gap, keeping their dipoles and finding the change in ε₁ by the Kramers–Kronig relation.", "The transition across r²SCAN's least direct gap, at the zone-boundary point k = (0.5, 0, 0), is forbidden or nearly so: its Kane energy 2|p|²/m is under 0.01 eV. The first transition at that point whose mean Kane energy is 1 eV or more lies 1.91 eV higher.", "Some polarisation reaches 1 per μm at 2.88 eV, and at 3.71 eV all of them do, a spread of 0.83 eV. The first polarisation lies along b and the last at 7° from a, 90° apart. In between, the strongest absorption falls back to 0.80 per μm, at 3.28 eV.", "Up to 10 eV, the mean ε₂, smoothed by 0.1 eV, has peaks of 0.35 at 3.1 eV, 16 at 6.1 eV and 7.2 at 8.7 eV.", "The mean index rises by 0.0824 from 656 to 486 nm, for an Abbe number of 18.4, which doesn't count, since with the flip of a spin the crystal could absorb some of that light across its band gap.", "The mean indices, the absorption, its onsets and the efficiency are from n and k averaged over the three principal polarisations, whose permittivities are the eigenvalues of the complex tensor. The electronic permittivity is the mean of those eigenvalues in the static limit, and so needn't be the mean index squared.", "Sunlight (AM1.5G) offers 7.0 mA/cm² above the band gap of 2.44 eV, of which a film 500 nm thick on a mirror, with no reflection at its front, absorbs 1.9 by direct transitions. With only the radiative loss of a perfect absorber with that gap, a film's efficiency would be 3.7%. That is as uncertain as the absorption near the edge.", "The shift exceeds the gap that it corrects, so the strength of the absorption near the edge is uncertain. Where that absorption is strong, the index is uncertain too, even at long wavelengths. In a magnet one shift for all transitions is crude, and those within an ion's own shell, which colour many such crystals, are missing. With Bi, spin–orbit coupling could lower the edge by anything from almost nothing to about 1.2 eV, and no value from this spectrum is corrected for that. If p, d or f levels of Bi form a band edge, spin–orbit coupling mixes them, which can brighten a weak or forbidden transition, though not one that parity forbids, and can shrink the spread between polarisations. r²SCAN misplaces the f levels of Ce, so the transitions from or to them are unreliable.", "The remaining notes are on the crystal's structure and ground state.", "The magnetic order is undecided, since the lowest states are too close to rank with confidence.", "The magnetic order is in doubt, since the runs that ranked the orders may have filled the orbitals differently."]}, "run_times": {"this_property": ["HSE06 single point with band energies, 2 runs (8 atoms, 45 k-points, bands at 10 k-points, spin-polarised): 2.6 to 3.5 min each on 16 vCPUs (Intel Xeon).", "PBEsol+U single point (8 atoms, 18 k-points, spin-polarised): 42 s on 4 vCPUs (Intel Xeon).", "PBEsol+U single point (8 atoms, 18 k-points, spin-polarised): 4 s on 16 vCPUs (Intel Xeon).", "PBEsol+U search for the lowest filling of the orbitals (8 atoms, 18 k-points, spin-polarised, light settings): 26 s on 4 vCPUs (Intel Xeon).", "r²SCAN single point with independent-particle optics, 2 runs (8 atoms, 224 k-points, spin-polarised): 49 s (1 k-point for the optics, 25 empty bands) and 2.4 min (46 empty bands, k·p interpolation between the k-points) on 16 vCPUs (Intel Xeon).", "Together these used 2.6 vCPU-hours.", "Of these, the runs added for an absorption spectrum (methods run: r²SCAN) used 51 vCPU-minutes.", "A calculation may also rest on runs that weren't added for it."]}}